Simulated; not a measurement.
{"series": "TiCpCl* (Cp is cyclopentadienyl, C5H5), on the clean faces of conductors", "what_changes": "the face", "about": "These values are gathered from the members' own records, and the series may have further members that aren't given here. A pair of members is compared in the methods that have both. The methods disagree on it if two put it in opposite orders, each by more than any stated margin, and it's otherwise too close to tell if one is within that margin. Signs are counted likewise. A percentage is null where the mean size is within the margin. Agreement between methods doesn't show that they're right.", "quantities": [{"quantity": "the energy of Ti(solid) + 5 CH4(g) + HCl(g) → TiCpCl* + 8 H2(g), in eV", "methods_and_checks": ["Plane-wave PAW DFT. rev-vdW-DF2 made the structures and vibrations, from starts that learned potentials proposed, and r²SCAN+rVV10, optB88-vdW and RPBE are single points on those structures. optB88-vdW is close kin to rev-vdW-DF2, so their agreement shows little, and RPBE has no dispersion, so it binds large fragments too weakly. A star marks what is adsorbed. Each fragment is alone in its cell on a clean face, where a film that grows is crowded and rough. Energies are electronic, with no zero-point energy unless they say so. Against 9 binding energies of H, O and small molecules on Ru, Rh and Ir, derived from measurements, the mean absolute error was 0.33 eV (29% of the mean size) in rev-vdW-DF2, 0.49 (43%) in r²SCAN+rVV10, 0.33 (29%) in optB88-vdW and 0.29 (25%) in RPBE. In rev-vdW-DF2, all of them were too strong. RPBE's error is mostly that of NH₃ and two alkanes, which it binds too weakly or not at all. In rev-vdW-DF2, 7 differences between them of over 0.2 eV (0.61 on average) were 25% off, and 100% had the right sign. So rev-vdW-DF2 missed our pass mark (0.2 eV and 25%, with differences under 50% off and 85% right in sign). Trends between faces are barely tested. No measured case had a halogen, a precursor or a large ligand, or was on Mo or a compound. In all 26 whole reactions that were checked against tabulated enthalpies (of metal halides, carbonyls and RuO₄), all four methods put the way from the gaseous precursor to the film too far uphill, by a mean 1.6 to 1.9 eV a molecule (47% to 57% of the mean size). Their spread doesn't show this error, and how it's shared among the steps is unknown."], "members": [{"member": "Al₃Ti(110)", "rev-vdW-DF2": 2.41, "r²SCAN+rVV10": 2.9, "optB88-vdW": 2.31, "RPBE": 3.97}, {"member": "C49-TiSi₂(021)", "note": "It moves an atom of the slab by 1.51 Å, so it doesn't simply lie on the face as that was cut.", "rev-vdW-DF2": 1.6, "r²SCAN+rVV10": 2.01, "optB88-vdW": 1.49, "RPBE": 3.6}, {"member": "C54-TiSi₂(111)", "rev-vdW-DF2": 2.21, "r²SCAN+rVV10": 2.77, "optB88-vdW": 2.14, "RPBE": 4.01}, {"member": "C54-TiSi₂(131)", "rev-vdW-DF2": 0.63, "r²SCAN+rVV10": 1.03, "optB88-vdW": 0.51, "RPBE": 2.48}, {"member": "TiN(100)", "rev-vdW-DF2": 2.25, "r²SCAN+rVV10": 2.57, "optB88-vdW": 2.02, "RPBE": 4.2}, {"member": "TiSi(210)", "rev-vdW-DF2": 1.76, "r²SCAN+rVV10": 2.27, "optB88-vdW": 1.68, "RPBE": 3.6}, {"member": "Ti₅Si₃(0001)", "note": "It has no spin in r²SCAN+rVV10, which would make the slab a stronger magnet. Its energy includes rev-vdW-DF2's change with spin less the clean slab's, of -0.04 eV. It had the program's warning on its electronic state: unconfirmed state.", "rev-vdW-DF2": 1.0, "r²SCAN+rVV10": 1.46, "optB88-vdW": 1.0, "RPBE": 3.26}, {"member": "γ-TiAl(110)", "note": "It has a moment, but r²SCAN+rVV10 would make the whole slab a magnet. So that method ran without spin, and its energy includes rev-vdW-DF2's change with spin, of -0.00 eV. It has a moment in RPBE that differs from rev-vdW-DF2's by over 2 μB, so that energy may include the slab's own magnetism.", "rev-vdW-DF2": 2.22, "r²SCAN+rVV10": 2.67, "optB88-vdW": 2.11, "RPBE": 3.7}], "agreement": {"margin": 0.05, "all methods but RPBE": {"on_each_member's_sign": {"agree": 8, "disagree": 0}, "on_each_pair's_order": {"agree": 25, "disagree": 0, "too_close_to_tell": 3}}, "all methods": {"on_each_member's_sign": {"agree": 8, "disagree": 0}, "on_each_pair's_order": {"agree": 22, "disagree": 3, "too_close_to_tell": 3}}, "r²SCAN+rVV10 against rev-vdW-DF2": {"on_each_member's_sign": {"agree": 8, "disagree": 0}, "on_each_pair's_order": {"agree": 25, "disagree": 0, "too_close_to_tell": 3}, "mean_difference": 0.45, "mean_absolute_difference_as_percent_of_the_mean_size": 25.6, "mean_absolute_difference_in_changes_between_members_as_percent_of_their_mean_size": 11.8}, "optB88-vdW against rev-vdW-DF2": {"on_each_member's_sign": {"agree": 8, "disagree": 0}, "on_each_pair's_order": {"agree": 25, "disagree": 0, "too_close_to_tell": 3}, "mean_difference": -0.103, "mean_absolute_difference_as_percent_of_the_mean_size": 5.8, "mean_absolute_difference_in_changes_between_members_as_percent_of_their_mean_size": 9.3}, "RPBE against rev-vdW-DF2": {"on_each_member's_sign": {"agree": 8, "disagree": 0}, "on_each_pair's_order": {"agree": 22, "disagree": 1, "too_close_to_tell": 5}, "mean_difference": 1.84, "mean_absolute_difference_as_percent_of_the_mean_size": 104.7, "mean_absolute_difference_in_changes_between_members_as_percent_of_their_mean_size": 38.6}}}]}